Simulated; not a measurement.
{"formula": "Cs8Br3Cl4F", "space_group": "C2/m", "property": "Bader charges", "method": {"name": "r²SCAN+rVV10, with Bader's analysis of the density", "program": "our DFT code", "known_error": "In our tests on over 100 crystals, our DFT code's and VASP's mean charges of an element differed by 0.01 e in the median, and by about 0.3 e at most, in perchlorates, where our DFT code's match a calculation with all the electrons."}, "notes": ["A Bader charge is not an oxidation state: in a salt it's usually smaller, and in an alloy it also counts how the atoms share the space.", "Our own script averages the atoms' charges, and gives any maximum of the density on a bond between two like atoms of a non-metal or metalloid to those atoms.", "The remaining notes are on the crystal's structure and ground state.", "The gap of a halide in r²SCAN+rVV10 is typically 25 to 35% too narrow, by our tests."], "structure": {"cell": {"a": 16.999, "b": 9.83, "c": 9.79, "beta": 125.2}, "sites": [["Cs", "4i", 0.2571, 0, 0.7489], ["Cs", "4i", 0.2545, 0, 0.2635], ["Cs", "8j", 0.004, 0.2727, 0.2392], ["Br", "2a", 0, 0, 0], ["Br", "4e", 0.25, 0.25, 0], ["Cl", "2c", 0, 0, 0.5], ["Cl", "2d", 0, 0.5, 0.5], ["Cl", "4f", 0.25, 0.25, 0.5], ["F", "2b", 0, 0.5, 0]], "relaxed_in": "r²SCAN+rVV10", "starting_structure": "a calculated one from the Alexandria database"}, "values": {"mean_charges_e": {"Cs": 0.85, "Br": -0.82, "Cl": -0.86, "F": -0.9}, "mean_basin_volumes_Å3": {"Cs": 40.1, "Br": 46.0, "Cl": 40.1, "F": 23.8}}, "ground_state": {"method": "r²SCAN+rVV10", "program": "our DFT code", "energy_above_hull_meV_per_atom": 71, "magnetic_order": "none"}, "notes_on_the_results": {"notes": ["The basins leave out 4% of the cell, where the density is under 0.001 electrons per bohr³."]}, "run_times": {"this_property": ["Our DFT code, r²SCAN+rVV10 single point with Bader charges (16 atoms, 4×4×4 k-mesh): 22 s on 16 vCPUs (AMD EPYC)."]}}